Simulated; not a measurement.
{"material": "amorphous Si₇₅Zr₂₅ oxynitride with 40% N", "nominal_atomic_percent": {"N": 25.0, "O": 37.5, "Si": 28.13, "Zr": 9.38}, "how_its_cells_were_made": "The learned potential PET-MAD-S 1.6 cooled 6 melts of about 96 atoms (starting temperature 4000 to 4300 K) at 88 to 96 K/ps, with its pressure corrected to DFT's, to 45% of their starting temperature, and then to 300 K in a few ps. VASP, in r²SCAN+rVV10 without spin, then relaxed each glass's atoms and volume at 0 K. Springs kept the hot anions from pairing. So fast a quench leaves more disorder than a real glass has, and the composition may really crystallise or unmix.", "cell": "Number 4 of 6. One cell's values scatter about the glass's.", "atoms_in_the_cell": {"N": 24, "O": 36, "Si": 27, "Zr": 9}, "structure": {"method": "A learned potential's quench, last relaxed in r²SCAN+rVV10 by our DFT code.", "cubic_cell_side_angstrom": 10.628, "positions_angstrom": {"N": [[0.92, 7.64, 3.29], [2.44, 4.21, 9.94], [8.52, 3.14, 4.05], [6.53, 2.0, 6.31], [7.59, 5.27, 5.8], [1.36, 3.01, 3.03], [9.63, 0.34, 10.18], [4.04, 8.45, 9.82], [9.62, 8.31, 9.18], [7.12, 8.08, 6.35], [2.55, 9.17, 1.49], [10.49, 0.47, 7.78], [6.28, 6.87, 4.03], [7.99, 4.05, 1.59], [1.3, 6.42, 9.07], [0.21, 1.46, 5.14], [9.24, 6.09, 2.7], [4.7, 8.9, 5.57], [8.29, 0.11, 5.1], [5.23, 8.34, 1.7], [1.27, 9.25, 9.39], [3.5, 3.44, 5.16], [9.85, 1.64, 2.18], [8.83, 6.14, 7.85]], "O": [[5.08, 6.31, 6.5], [0.02, 2.79, 9.46], [8.15, 10.29, 2.0], [6.86, 7.43, 9.26], [0.5, 7.45, 0.7], [3.71, 6.91, 3.26], [9.05, 8.6, 3.58], [9.66, 6.94, 5.32], [3.61, 3.83, 2.3], [2.39, 7.49, 5.46], [8.76, 6.11, 10.53], [10.59, 9.69, 1.69], [1.58, 4.29, 7.05], [4.12, 5.8, 9.05], [3.19, 8.58, 7.61], [9.43, 3.65, 7.18], [5.88, 10.53, 10.55], [5.08, 3.67, 10.38], [5.85, 5.65, 1.9], [1.94, 10.05, 5.98], [5.62, 1.75, 8.85], [4.15, 0.63, 2.21], [10.6, 4.56, 0.73], [2.01, 1.25, 0.75], [8.21, 1.8, 8.49], [6.86, 3.99, 8.02], [4.04, 3.54, 7.69], [1.63, 0.38, 3.19], [6.83, 1.89, 2.12], [1.95, 5.27, 4.07], [3.08, 6.64, 0.73], [3.55, 0.25, 9.03], [6.5, 9.76, 3.78], [5.86, 3.9, 3.89], [5.78, 9.89, 7.97], [2.16, 1.76, 7.01]], "Si": [[8.17, 4.67, 7.27], [10.35, 9.88, 9.03], [8.34, 2.6, 2.46], [8.43, 7.08, 9.27], [5.72, 7.48, 5.47], [3.05, 8.85, 6.01], [0.53, 7.73, 9.74], [6.79, 2.32, 7.94], [9.92, 7.25, 3.71], [2.67, 5.94, 9.95], [1.03, 0.72, 6.42], [9.57, 0.2, 1.25], [5.27, 6.98, 2.71], [1.02, 8.49, 1.82], [8.14, 9.87, 3.67], [5.19, 0.23, 9.15], [4.04, 4.11, 9.25], [0.57, 1.61, 3.48], [3.79, 8.16, 0.82], [2.73, 3.22, 6.65], [2.27, 6.83, 3.99], [2.89, 9.39, 9.02], [9.2, 5.24, 1.23], [2.6, 0.23, 1.88], [2.67, 3.85, 3.68], [8.31, 6.85, 6.25], [9.74, 1.55, 8.97]], "Zr": [[1.4, 3.14, 0.94], [7.57, 5.18, 3.61], [5.49, 3.98, 5.78], [6.44, 10.26, 5.93], [5.89, 10.38, 1.86], [0.39, 4.59, 8.51], [8.84, 2.04, 5.61], [5.59, 3.66, 1.7], [5.23, 7.69, 8.22]]}}, "density": {"method": "The volume that VASP's r²SCAN+rVV10 gave after the learned potential's quench.", "known_error": "It was 4% from the measured density (root mean square) in 45 oxide glasses and dense films.", "g_per_cm3": 3.45}, "thermal_conductivity": {"method": "Calculated by the harmonic theory of Allen and Feldman, in r²SCAN+rVV10 without spin, by our plane-wave PAW DFT code. That relaxed the cell's atoms again at its volume, to 0.003 eV/Å, and found its force constants by perturbation theory, at 500 eV and Γ. They were interpolated to 4×4×4 wavevectors, with the long-ranged forces of the Born charges. A mode's diffusivity sums its couplings to the others by the heat flux, and we gave that sum's delta function a Gaussian's standard deviation of 1.6 meV, which is four spacings of the lower half of the modes. The modes have Bose–Einstein statistics, and the structure is frozen at every temperature. Anharmonicity, the long free paths of sound waves, any electrons' heat and a film's interfaces are left out.", "known_error": "It usually reads low, and it failed its check on films. For about 55 bulk oxide glasses at room temperature, it gave a median 0.8 of the measured value, and 0.65 to 1.1 for eight in ten. About a quarter of those were measured as diffusivities, which we multiplied by our own heat capacities. For 19 oxide and nitride films the median was 0.8 too, but that range was 0.5 to 1.6, and it predicted the changes between one laboratory's films no better than assuming none. In–Zn and In–Ga–Zn oxides read 0.45 to 0.75, and no oxide of Hf or Zr could be checked. Other temperatures are nearly unchecked, and the cold values can be much lower still, as Si₃N₄'s was at 100 K.", "at_300_k_w_per_m_k": 0.918, "along_x_y_and_z_at_300_k_w_per_m_k": [0.831, 0.968, 0.956], "by_temperature_w_per_m_k": {"100 K": 0.423, "150 K": 0.608, "200 K": 0.743, "250 K": 0.842, "300 K": 0.918, "400 K": 1.02, "500 K": 1.09, "600 K": 1.13}}, "dielectric_response": {"method": "Perturbation theory in r²SCAN+rVV10 by our DFT code, on a shifted 2×2×2 mesh, with the ions' part from the harmonic modes at Γ. One soft mode can dominate that part in a cell.", "known_error": "These weren't themselves checked against measurements. In 356 oxide cells both constants were a median 2% above those of a method in VASP, whose static constant erred by about 25% against measured oxides. That one was 1.6 to 1.8 times too high for five of nine films with much La or Zr, and only 0.4 to 0.6 of the four highest measured constants, those of Nb₂O₅, SrTa₂O₆, LaLuO₃ and a bismuth borate.", "electronic_dielectric_constant": 3.67, "static_dielectric_constant": 12.2, "mean_born_charges_e": {"N": -2.45, "O": -2.06, "Si": 3.37, "Zr": 4.66}}, "run_times": ["r²SCAN+rVV10 relaxation, perturbation theory with a field and Allen–Feldman sums in our DFT code (96 atoms): 399 s on 16 vCPUs (AMD EPYC)."]}